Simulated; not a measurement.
{"formula": "BaSr3Te4", "space_group": "Pm-3m", "property": "infrared spectrum", "method": {"name": "r²SCAN+rVV10, from the harmonic vibrations at Γ and the Born charges, with the response to a field in r²SCAN", "program": "dft", "known_error": "In our tests of r²SCAN on 200 measured infrared and Raman lines of 41 crystals, half of the frequencies were within 1.6% and nine in ten within 7%, soft ones worst, but no intensity was compared with a measurement."}, "notes": ["Only a few kinds of bond are examined in naming a mode's motion, so it may also stretch others.", "The lines are at their harmonic, transverse frequencies. Stability away from Γ wasn't calculated. Intensities are areas, averaged over directions and for a mole of the formula as it's written. A relative one has the largest as 100, and is null where symmetry forbids the line. Only the main shares of the kinetic energy are given.", "The values leave out spin–orbit coupling.", "The remaining notes are on the crystal's structure and ground state.", "The gap in r²SCAN+rVV10 is typically 20 to 30% too narrow, by our tests.", "With spin–orbit coupling a gap in r²SCAN+rVV10 is usually too narrow, so it needn't be nearer the real one than the gap without."], "structure": {"cell": {"a": 6.766}, "sites": [["Ba", "1a", 0, 0, 0], ["Sr", "3c", 0, 0.5, 0.5], ["Te", "1b", 0.5, 0.5, 0.5], ["Te", "3d", 0.5, 0, 0]], "relaxed_in": "r²SCAN+rVV10", "starting_structure": "a calculated one from the Alexandria database"}, "values": {"infrared_active_lines": 5, "strongest_line_cm-1": 110, "its_intensity_km_per_mol": 1066, "total_intensity_km_per_mol": 1234, "highest_polar_longitudinal_frequency_cm-1": 160, "lines": [{"frequency_cm-1": 45, "symmetry": "T1u", "relative_intensity": 0, "raman_active": false, "kinetic_energy": "Te 52%, Ba 31%, Sr 17%"}, {"frequency_cm-1": 48, "symmetry": "T2u", "relative_intensity": null, "raman_active": false, "kinetic_energy": "Te 65%, Sr 35%"}, {"frequency_cm-1": 72, "symmetry": "T1u", "relative_intensity": 0, "raman_active": false, "kinetic_energy": "Te 62%, Sr 30%"}, {"frequency_cm-1": 110, "symmetry": "T1u", "relative_intensity": 100, "raman_active": false, "kinetic_energy": "Sr 62%, Te 38%", "motion": "stretches Sr–Te"}, {"frequency_cm-1": 111, "symmetry": "T2u", "relative_intensity": null, "raman_active": false, "kinetic_energy": "Sr 65%, Te 35%", "motion": "stretches Sr–Te"}, {"frequency_cm-1": 115, "symmetry": "T1u", "relative_intensity": 0, "raman_active": false, "kinetic_energy": "Sr 61%, Te 39%", "motion": "stretches Sr–Te"}, {"frequency_cm-1": 132, "symmetry": "T1u", "relative_intensity": 14, "raman_active": false, "kinetic_energy": "Te 53%, Ba 45%", "motion": "stretches Ba–Te"}]}, "ground_state": {"method": "r²SCAN+rVV10", "program": "dft", "energy_above_hull_meV_per_atom": 20, "magnetic_order": "none"}, "notes_on_the_results": {"notes": ["By symmetry, the optical modes are 5T1u, seen in infrared spectra alone; and 2T2u, seen in neither.", "The Born charges, as means over directions and each element's atoms, are 2.49 for Ba, 2.38 for Sr and −2.41 for Te. A flat surface's strongest phonon polariton, at which the permittivity is −1, lies at 154 cm⁻¹."]}, "run_times": {"this_property": ["r²SCAN+rVV10 finite-difference Γ-point phonons with their ground state (8 atoms, 54 k-points): 26 s on 16 vCPUs (AMD EPYC).", "r²SCAN DFPT permittivity and Born charges with their ground state (8 atoms, 54 k-points, further k-points of its own for the field's response): 34 s on 4 vCPUs (AMD EPYC).", "Together these used 9.2 vCPU-minutes."]}}